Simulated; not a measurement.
{"material": "Fm-3m ZrB₁₂(100) on P6₃/mmc Zr(10-10)", "family": "joints between two conductors", "design": {"substrate": "Zr", "film": "ZrB12", "fit": 1}, "method": "One abrupt interface between two stoichiometric slabs in vacuum, at 0 K, with the film strained to the substrate. Indices are on the axes of each space group's standard setting. Each crystal was relaxed beforehand in r²SCAN+rVV10 in VASP. The learned potential PET-MAD ranked its faces and endings, and with D3 chose the arrangement, and but for magnetic metals and some other magnets set the film's thinning and inner displacements and each slab's far face, which DFT holds as they are. r²SCAN+rVV10 in our DFT code (PAW, 480 eV, dipole correction) relaxed up to 6 Å on each side of the interface, and the same atoms of each slab alone, for up to three pairs of endings. The values are those of the pair with the highest work of separation less the cost of its two cuts, which is the potential's less what the bare slabs gain in DFT.", "check_against_measurements": {"summary": "The works were compared with published values for 30 pairs. The 6 pairs of solid elements, whose values rest on estimated surface energies, were 0.27 J/m² off (root mean square), but the 24 of a metal on a carbide, nitride or boride, mostly measured as liquid drops and then raised by 28% (the median by which the solid metals' calculated surface energies exceed their liquids' measured surface tensions), were 1.3 J/m² too high on average, and their differences hardly beat predicting none (1.15 against 1.26 J/m²). The work functions of 41 faces, nearly all of elements, were 0.31 eV off, and 0.11 eV too low on average. Works between other compounds, and the distance, are unchecked. About a fifth of the library was added after this comparison: most of its magnets, ordered alloys and semimetals, every crystal of over 24 atoms, and those with Pr, Nd or a noble gas.", "properties": {"work of separation": {"bar": "missed, with an error in a change of 1.18 J/m², against a bar of 0.45 and 1.44 for predicting no change", "least_change_taken_as_resolved": "1.45 J/m²"}, "contact potential": {"bar": "missed, with an error in a change of 0.41 eV, against a bar of 0.30 and 0.82 for predicting no change", "least_change_taken_as_resolved": "0.45 eV"}}}, "warnings": ["Nothing tests how far the two crystals would react in time, or whether this interface could be grown. Other faces, endings or oxygen contents can give very different values."], "substrate": {"formula": "Zr", "space_group": "P6_3/mmc", "lattice_lengths_A": [3.236, 3.236, 5.14], "face": "(10-10)", "cells_in_the_ending": 1, "outer_planes_before_relaxing": "Zr, Zr at 0.9 Å, Zr at 2.8 Å", "bare_work_function_eV": 3.84}, "film": {"formula": "ZrB12", "space_group": "Fm-3m", "lattice_lengths_A": [7.388, 7.388, 7.388], "face": "(100)", "cells_in_the_ending": 1, "outer_planes_before_relaxing": "B₄, B₄ at 1.2 Å, ZrB₄ at 2.4 Å", "on_the_relaxed_bare_face": "each element's outermost atom lies at a depth of 0.0 Å for B and 2.5 Å for Zr", "note": "The lattice lengths are the unstrained crystal's, and the bare levels the strained film's.", "bare_work_function_eV": 4.92}, "fit": "3 cells of ZrB₁₂(100) on 5 of Zr(10-10), with [011] along [0001], in 83.2 Å² and 167 atoms; the film is strained by +3.2% and −1.6% in the plane and −0.2% along its normal", "values": {"work_of_separation_J_per_m2": 5.17, "shortest_distance_across_A": 2.2, "contact_potential_eV": 1.09}, "standard_errors": {}, "definitions": {"work_of_separation_J_per_m2": "The energy to part the interface into two relaxed slabs, with the film still strained.", "shortest_distance_across_A": "The shortest distance between an atom of the substrate and one of the film.", "contact_potential_eV": "The film's work function less the substrate's, on the bare faces that join."}, "search": ["the learned potential PET-MAD, with D3's dispersion, relaxed 32 placings of 2 pairs of endings, and has a work of separation of 5.44 J/m² for this one", "Zr ends, before relaxing and in one cell of its face, in Zr, Zr at 0.9 Å, Zr at 2.8 Å", "ZrB₁₂ ends, before relaxing and in one cell of its face, in B₄, B₄ at 1.2 Å, ZrB₄ at 2.4 Å"], "other_endings": ["in the same DFT with ZrB₁₂ ending in ZrB₄, B₄ at 1.3 Å, B₄ at 2.4 Å, which ranks 1.37 J/m² behind: contact potential +0.35 eV and work of separation 3.74 J/m², with a bare work function of 4.19 eV for ZrB₁₂ and B–Zr nearest across (its joined cell's furthest atom, of B, moved 1.03 Å)"], "bonding": "shortest distance across 2.20 Å (B–Zr, the film's atom first); contacts within 1.17 times their covalent radii and 0.7 Å of both atoms' shortest: B–Zr 55.3 per nm² at 2.20–2.96 Å", "structure": {"cell_A": [[0.0, 5.14, 0.0], [-16.182, 0.0, 0.0], [0.0, 0.0, 38.4]], "symbols": "Zr Zr Zr Zr Zr Zr Zr Zr Zr Zr Zr Zr Zr Zr Zr Zr Zr Zr Zr Zr Zr Zr Zr Zr Zr Zr Zr Zr Zr Zr Zr Zr Zr Zr Zr Zr Zr Zr Zr Zr Zr Zr Zr Zr Zr Zr Zr Zr Zr Zr Zr B B B B B B B B B B B B Zr B B B B B B B B B B B B Zr B B B B B B B B B B B B Zr B B B B B B B B B B B B Zr B B B B B B B B B B B B Zr B B B B B B B B B B B B Zr B B B B B B B B B B B B Zr B B B B B B B B B B B B Zr B B B B B B B B B B B B", "substrate_atoms": 50, "positions_from_the_learned_potential_A": [[-9.73, 3.86, 7.64], [-11.34, 1.29, 8.52], [-11.33, 3.86, 10.32], [-12.95, 1.29, 11.23], [-9.71, 3.86, 13.09], [-11.33, 1.28, 14.02], [-11.26, 3.85, 15.84], [-12.97, 1.35, 16.75], [-9.44, 3.74, 18.66], [-11.38, 1.55, 19.71], [-6.49, 3.86, 7.64], [-8.1, 1.29, 8.52], [-8.1, 3.86, 10.32], [-9.72, 1.29, 11.23], [-6.47, 3.86, 13.09], [-8.09, 1.28, 14.02], [-8.02, 3.86, 15.93], [-9.8, 1.25, 16.77], [-6.45, 3.75, 19.38], [-8.22, 1.08, 19.55], [-3.25, 3.86, 7.64], [-4.87, 1.29, 8.52], [-4.86, 3.86, 10.32], [-6.48, 1.29, 11.23], [-3.24, 3.86, 13.09], [-4.85, 1.28, 14.02], [-4.88, 3.84, 16.01], [-6.5, 1.3, 16.97], [-3.25, 3.79, 18.7], [-4.64, 1.29, 19.54], [-0.02, 3.86, 7.64], [-1.63, 1.29, 8.52], [-1.63, 3.86, 10.32], [-3.24, 1.29, 11.23], [-0.0, 3.86, 13.09], [-1.62, 1.28, 14.02], [-1.58, 3.84, 15.9], [-3.18, 1.25, 16.76], [-15.74, 3.72, 18.69], [-1.38, 1.04, 19.85], [-12.96, 3.86, 7.64], [-14.58, 1.29, 8.52], [-14.57, 3.86, 10.32], [-0.01, 1.29, 11.23], [-12.95, 3.86, 13.09], [-14.56, 1.28, 14.02], [-14.5, 3.87, 15.9], [-0.06, 1.24, 16.79], [-12.55, 4.05, 18.69], [-14.45, 1.11, 19.45], [-14.55, 3.75, 30.31], [-1.5, 4.79, 30.76], [-1.27, 3.16, 30.53], [-13.55, 0.95, 30.73], [-15.21, 1.12, 30.46], [-0.16, 2.16, 29.62], [-12.82, 0.34, 29.28], [-12.87, 2.08, 29.48], [-0.24, 0.27, 29.56], [-15.54, 2.88, 28.26], [-13.73, 4.64, 28.12], [-13.72, 2.87, 28.2], [-15.56, 4.64, 28.25], [-1.14, 1.18, 27.01], [-14.69, 2.01, 26.96], [-14.72, 0.36, 26.95], [-0.29, 3.74, 26.98], [-12.8, 3.71, 26.94], [-13.75, 4.62, 25.71], [-15.58, 2.86, 25.71], [-15.57, 4.62, 25.71], [-13.76, 2.87, 25.71], [-12.87, 0.31, 24.52], [-0.27, 2.04, 24.54], [-0.25, 0.3, 24.54], [-12.88, 2.06, 24.53], [-14.82, 3.8, 23.36], [-1.18, 4.57, 23.34], [-1.18, 2.91, 23.31], [-13.76, 1.22, 23.23], [-15.5, 1.19, 23.29], [-0.18, 2.11, 22.08], [-13.03, 0.2, 21.94], [-12.69, 1.89, 21.83], [-0.36, 0.34, 22.06], [-15.36, 2.97, 20.96], [-14.05, 4.38, 20.89], [-13.57, 2.83, 20.63], [-15.75, 4.64, 20.86], [-9.15, 3.75, 30.31], [-12.29, 4.79, 30.76], [-12.06, 3.16, 30.53], [-8.16, 0.95, 30.73], [-9.82, 1.12, 30.46], [-10.94, 2.16, 29.62], [-7.43, 0.34, 29.28], [-7.47, 2.08, 29.48], [-11.03, 0.27, 29.56], [-10.15, 2.88, 28.26], [-8.34, 4.64, 28.12], [-8.33, 2.87, 28.2], [-10.17, 4.64, 28.25], [-11.93, 1.18, 27.01], [-9.29, 2.01, 26.96], [-9.32, 0.36, 26.95], [-11.07, 3.74, 26.98], [-7.41, 3.71, 26.94], [-8.36, 4.62, 25.71], [-10.18, 2.86, 25.71], [-10.18, 4.62, 25.71], [-8.37, 2.87, 25.71], [-7.46, 0.32, 24.54], [-11.07, 2.05, 24.5], [-11.06, 0.27, 24.5], [-7.49, 2.07, 24.49], [-9.23, 3.73, 23.47], [-12.01, 4.57, 23.21], [-12.07, 2.9, 23.24], [-8.4, 1.18, 23.28], [-10.14, 1.13, 23.27], [-10.93, 2.17, 22.09], [-7.67, 0.23, 22.0], [-7.23, 1.89, 21.8], [-11.24, 0.44, 21.9], [-9.89, 3.06, 21.04], [-8.68, 4.41, 21.01], [-8.21, 2.88, 20.81], [-10.37, 4.75, 20.62], [-3.76, 3.75, 30.31], [-6.9, 4.79, 30.76], [-6.67, 3.16, 30.53], [-2.76, 0.95, 30.73], [-4.42, 1.12, 30.46], [-5.55, 2.16, 29.62], [-2.03, 0.34, 29.28], [-2.08, 2.08, 29.48], [-5.63, 0.27, 29.56], [-4.76, 2.88, 28.26], [-2.94, 4.64, 28.12], [-2.93, 2.87, 28.2], [-4.77, 4.64, 28.25], [-6.54, 1.18, 27.01], [-3.9, 2.01, 26.96], [-3.93, 0.36, 26.95], [-5.68, 3.74, 26.98], [-2.02, 3.71, 26.94], [-2.97, 4.62, 25.71], [-4.79, 2.86, 25.71], [-4.78, 4.62, 25.71], [-2.97, 2.87, 25.71], [-2.06, 0.31, 24.58], [-5.68, 2.05, 24.5], [-5.66, 0.27, 24.49], [-2.08, 2.05, 24.55], [-3.68, 3.7, 23.39], [-6.59, 4.59, 23.21], [-6.62, 2.93, 23.21], [-3.0, 1.16, 23.31], [-4.74, 1.12, 23.28], [-5.46, 2.16, 22.05], [-2.15, 0.23, 22.11], [-1.99, 1.99, 22.04], [-5.91, 0.5, 21.77], [-4.47, 3.13, 21.01], [-3.13, 4.54, 20.98], [-2.8, 2.78, 20.79], [-4.83, 4.68, 20.86]], "relaxed_positions_A": [[-9.73, 3.86, 7.64], [-11.34, 1.29, 8.52], [-11.33, 3.86, 10.32], [-12.95, 1.29, 11.23], [-9.71, 3.86, 13.09], [-11.33, 1.28, 14.02], [-11.33, 3.86, 15.84], [-12.91, 1.34, 16.75], [-9.53, 3.85, 18.7], [-11.44, 1.6, 19.82], [-6.49, 3.86, 7.64], [-8.1, 1.29, 8.52], [-8.1, 3.86, 10.32], [-9.72, 1.29, 11.23], [-6.47, 3.86, 13.09], [-8.09, 1.28, 14.02], [-8.05, 3.86, 15.95], [-9.8, 1.28, 16.77], [-6.46, 3.86, 19.23], [-8.31, 1.2, 19.55], [-3.25, 3.86, 7.64], [-4.87, 1.29, 8.52], [-4.86, 3.86, 10.32], [-6.48, 1.29, 11.23], [-3.24, 3.86, 13.09], [-4.85, 1.28, 14.02], [-4.89, 3.85, 15.95], [-6.48, 1.29, 16.96], [-3.38, 3.84, 18.7], [-4.62, 1.36, 19.55], [-0.02, 3.86, 7.64], [-1.63, 1.29, 8.52], [-1.63, 3.86, 10.32], [-3.24, 1.29, 11.23], [0.0, 3.86, 13.09], [-1.62, 1.28, 14.02], [-1.61, 3.85, 15.84], [-3.14, 1.29, 16.78], [-16.35, 3.63, 18.67], [-1.48, 0.98, 19.8], [-12.96, 3.86, 7.64], [-14.58, 1.29, 8.52], [-14.57, 3.86, 10.32], [-0.01, 1.29, 11.23], [-12.95, 3.86, 13.09], [-14.56, 1.28, 14.02], [-14.56, 3.86, 15.97], [-0.03, 1.23, 16.75], [-12.76, 4.07, 18.67], [-14.56, 1.28, 19.45], [-14.43, 3.86, 30.36], [-1.39, 4.9, 30.81], [-1.16, 3.27, 30.58], [-13.44, 1.06, 30.77], [-15.1, 1.23, 30.51], [-0.04, 2.27, 29.67], [-12.71, 0.45, 29.32], [-12.75, 2.19, 29.52], [-0.12, 0.38, 29.61], [-15.43, 2.99, 28.31], [-13.61, 4.75, 28.17], [-13.61, 2.98, 28.24], [-15.45, 4.75, 28.3], [-1.03, 1.29, 27.05], [-14.57, 2.12, 27.01], [-14.6, 0.47, 27.0], [-0.17, 3.85, 27.03], [-12.69, 3.82, 26.99], [-13.64, 4.73, 25.76], [-15.46, 2.97, 25.75], [-15.45, 4.73, 25.75], [-13.65, 2.98, 25.76], [-12.76, 0.42, 24.59], [-0.15, 2.15, 24.56], [-0.14, 0.39, 24.56], [-12.78, 2.18, 24.56], [-14.52, 3.84, 23.32], [-1.08, 4.67, 23.33], [-1.06, 3.02, 23.31], [-13.67, 1.29, 23.3], [-15.42, 1.25, 23.3], [-0.03, 2.24, 22.07], [-12.88, 0.34, 22.05], [-12.62, 2.08, 22.0], [-0.31, 0.49, 21.99], [-15.22, 3.13, 20.91], [-13.89, 4.58, 20.91], [-13.45, 2.95, 20.77], [-15.66, 4.77, 20.76], [-9.04, 3.86, 30.36], [-12.18, 4.9, 30.81], [-11.95, 3.27, 30.58], [-8.04, 1.06, 30.77], [-9.7, 1.23, 30.51], [-10.83, 2.27, 29.67], [-7.31, 0.45, 29.32], [-7.36, 2.19, 29.52], [-10.91, 0.38, 29.61], [-10.04, 2.99, 28.31], [-8.22, 4.75, 28.17], [-8.21, 2.98, 28.24], [-10.05, 4.75, 28.3], [-11.82, 1.29, 27.05], [-9.18, 2.12, 27.01], [-9.21, 0.47, 27.0], [-10.96, 3.85, 27.03], [-7.3, 3.82, 26.99], [-8.25, 4.73, 25.76], [-10.07, 2.97, 25.75], [-10.06, 4.73, 25.75], [-8.25, 2.98, 25.76], [-7.34, 0.42, 24.58], [-10.96, 2.16, 24.59], [-10.95, 0.4, 24.57], [-7.37, 2.19, 24.54], [-9.23, 3.87, 23.49], [-11.88, 4.69, 23.31], [-11.86, 3.04, 23.33], [-8.28, 1.31, 23.33], [-10.02, 1.28, 23.34], [-10.82, 2.25, 22.14], [-7.56, 0.33, 22.08], [-7.12, 1.97, 21.85], [-11.06, 0.5, 22.02], [-9.77, 3.1, 21.05], [-8.54, 4.49, 21.03], [-8.05, 2.97, 20.83], [-10.26, 4.81, 20.73], [-3.64, 3.86, 30.36], [-6.78, 4.9, 30.81], [-6.55, 3.27, 30.58], [-2.65, 1.06, 30.77], [-4.31, 1.23, 30.51], [-5.43, 2.27, 29.67], [-1.92, 0.45, 29.32], [-1.96, 2.19, 29.52], [-5.52, 0.38, 29.61], [-4.64, 2.99, 28.31], [-2.83, 4.75, 28.17], [-2.82, 2.98, 28.24], [-4.66, 4.75, 28.3], [-6.42, 1.29, 27.05], [-3.78, 2.12, 27.01], [-3.81, 0.47, 27.0], [-5.56, 3.85, 27.03], [-1.9, 3.82, 26.99], [-2.85, 4.73, 25.76], [-4.67, 2.97, 25.75], [-4.67, 4.73, 25.75], [-2.86, 2.98, 25.76], [-1.95, 0.42, 24.61], [-5.57, 2.15, 24.56], [-5.54, 0.37, 24.53], [-1.97, 2.17, 24.58], [-3.71, 3.82, 23.49], [-6.45, 4.68, 23.26], [-6.49, 3.02, 23.25], [-2.89, 1.29, 23.34], [-4.63, 1.25, 23.33], [-5.35, 2.22, 22.08], [-2.1, 0.31, 22.13], [-1.84, 2.06, 22.01], [-5.8, 0.59, 21.85], [-4.38, 3.2, 21.04], [-3.15, 4.59, 21.04], [-2.66, 2.89, 20.73], [-4.87, 4.73, 20.82]], "largest_force_eV_per_A": 0.08}, "run_times": ["structure search with the learned potential PET-MAD and D3 (167 atoms): 365 s on 16 vCPUs (AMD EPYC).", "r²SCAN+rVV10 relaxation of a slab in our DFT code, 5 runs (50 to 167 atoms): 122 to 2,041 s each on 16 vCPUs (Intel Xeon).", "r²SCAN+rVV10 single point of a slab in our DFT code, 5 runs (50 to 167 atoms): 52 to 676 s each on 16 vCPUs (Intel Xeon)."]}